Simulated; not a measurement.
{"formula": "Rb2FeSe2", "space_group": "Ibam", "property": "magnetic ground state among collinear orders", "method": {"name": "r²SCAN+rVV10", "program": "dft", "known_error": "On insulators without a U in our tests, it told rightly whether a magnet has a net moment or is an antiferromagnet in 124 of 135, missed measured ordered moments by 0.4 μB on average, and gave an order to 9 of 22 that really have none. Its competing phases and elements may have used any of our builds. Put on one zero, their energies agreed within 0.13 meV per atom in nine of ten, but about one magnetic run in fifty ended in another state."}, "notes": ["The moments are spins alone, and a site's is that within a sphere whose radius is about 0.4 of its atom's shortest bond.", "Without a U, the gap in r²SCAN+rVV10 of a compound with moments on an open d shell can be several times too narrow.", "r²SCAN puts the magnetic metals Cr, Fe and Co too low in energy beside many of their compounds, so this crystal's energy above the hull may be too high."], "caution": "Some of these results are doubtful; see the notes after them.", "values": {"magnetic_order": "antiferromagnetic", "kind_of_order_is_decided_in_this_method": true, "net_moment_μB_per_formula_unit": 0.0, "site_moments_μB": {"Fe": [3.37, -3.37], "Se": [0.11, -0.11]}, "list_of_orders": [{"order": "the ground state's order (spins opposed in none of the Fe–Fe pairs at 3.15 Å, none at 7.23 Å and all at 7.72 Å)", "energy_meV_per_magnetic_atom": -1.3}, {"order": "spins opposed in none of the Fe–Fe pairs at 3.15 Å, all at 7.23 Å and half at 7.72 Å", "energy_meV_per_magnetic_atom": -0.9}, {"order": "parallel spins", "energy_meV_per_magnetic_atom": 0}, {"order": "spins opposed in half of the Fe–Fe pairs at 3.15 Å, none at 7.23 Å and half at 7.72 Å", "energy_meV_per_magnetic_atom": 173}, {"order": "spins opposed in all of the Fe–Fe pairs at 3.15 Å, all at 7.23 Å and half at 7.72 Å", "energy_meV_per_magnetic_atom": 197}]}, "structure": {"cell": {"a": 7.233, "b": 13.647, "c": 6.299}, "sites": [["Rb", "8j", 0.1638, 0.353, 0], ["Fe", "4a", 0, 0, 0.25], ["Se", "8j", 0.1842, 0.1002, 0]], "relaxed_in": "r²SCAN+rVV10", "starting_structure": "a calculated one from the Alexandria database"}, "ground_state": {"method": "r²SCAN+rVV10", "program": "dft", "energy_above_hull_meV_per_atom": 17}, "notes_on_the_results": {"notes": ["By their coarse meshes of k-points, the list's energies can be several meV off.", "Spins are parallel out to 7.23 Å, and opposed in all of the Fe–Fe pairs at 7.72 Å and in none at 7.89 Å. The spins form alternating (010) layers, 6.8 Å apart.", "This is the lowest state found from nine collinear starts. The list's distances and energies, per Fe, are from rougher runs with fewer k-points, on the structure relaxed from parallel spins. With the full k-points, and relaxed only where that promised a gain, this state lies 1.2 meV per Fe below parallel spins. Relaxing this order promised next to no gain, so its structure is the one to which the parallel start relaxed. The list leaves out further states, from +173 up."]}}